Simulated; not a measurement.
{"formula": "SrPd4SnAs2", "space_group": "P4/mmm", "property": "Mössbauer parameters", "of": {"nucleus": "119Sn"}, "method": {"name": "r²SCAN", "program": "dft", "known_error": "In our tests its isomer shifts missed 27 measured ones by 0.12 mm/s on average, and its splittings were typically a quarter off, and too large for tin(II)."}, "notes": ["The parameters are for atoms at rest. Velocities are for the γ ray of 23.87 keV. The splitting has the sign of eQVzz, for the excited level's tabulated quadrupole moment Q of −132 mb (Stone, IAEA, INDC(NDS)-0833, 2021).", "The isomer shift is against CaSnO₃ or SnO₂, from the density at the nucleus by a straight line that is fitted to the measured shifts of 27 sites. How well it ranks similar crystals hasn't been tested.", "Spin–orbit coupling is left out, which can move the gradients at and beside Sn. In our tests it moved some heavy elements' by next to nothing, and Bi's in Bi₂Se₃ by over half."], "values": {"sites": {"Sn": {"isomer_shift_mm_per_s": 1.71, "quadrupole_splitting_mm_per_s": -0.21, "Vzz_1e21_V_per_m2": 2.58, "asymmetry": 0, "Vzz_axis": "along c"}}}, "structure": {"cell": {"a": 4.399, "c": 8.106}, "sites": [["Sr", "1a", 0, 0, 0], ["Pd", "4i", 0, 0.5, 0.3103], ["Sn", "1b", 0, 0, 0.5], ["As", "2h", 0.5, 0.5, 0.1563]], "relaxed_in": "r²SCAN", "starting_structure": "a calculated one from the Alexandria database"}, "ground_state": {"method": "r²SCAN", "program": "dft", "energy_above_hull_meV_per_atom": 51, "magnetic_order": "none"}, "notes_on_the_results": {"notes": ["At Sn, a coarser mesh of k-points changes the quadrupole splitting by 0.01 mm/s.", "By Löwdin's projections, Sn's valence shell holds 1.41 s and 2.66 p electrons, of which the p orbital along the axis of Vzz holds 0.86 electrons, and the two across it 0.90 each on average. These counts move charge from anions to cations, so they compare only between sites with like neighbours, and to about 0.03 electron. In our tests an imbalance of under 0.2 electron followed the gradient poorly. In a few test crystals an s electron was worth about +3.6 mm/s of shift, and a p electron −0.4."]}, "run_times": {"this_property": ["r²SCAN single point with electric field gradients (8 atoms, 2,366 k-points): 13 s on 16 vCPUs (AMD EPYC).", "r²SCAN single point with electric field gradients (8 atoms, 1,210 k-points): 20 s on 4 vCPUs (AMD EPYC).", "r²SCAN single point (8 atoms, 576 k-points): 23 s on 4 vCPUs (AMD EPYC).", "Together these used 6.3 vCPU-minutes."]}}